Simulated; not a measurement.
{"formula": "HfSeS", "space_group": "P2_1/m", "property": "lattice thermal conductivity", "of": {"temperature_K": 600}, "method": {"name": "the phonons' Boltzmann equation with three-phonon, four-phonon and isotope scattering, and wave-like tunnelling between branches, on forces from r²SCAN+rVV10", "program": "The DFT code, phono3py 4.13 and FourPhonon 1.3, with our own scripts for the force constants", "known_error": "In our test of r²SCAN+rVV10 near 300 K on 14 crystals of layers or chains, and none of molecules, it was typically a factor of 1.4 from the measured value, and mostly too high."}, "notes": ["Se and S are ordered here on sites with like surroundings, over which a real sample may mix them at random. The conductivity is the ordered model's. Scattering by disorder is left out, so the disordered alloy's may be several times lower, above all where it mixes unlike masses.", "The conductivity is a mean over directions, for the perfect lattice as it is at 0 K, whether or not that survives to this temperature.", "The force constants were fitted to the forces in 244 randomly displaced supercells, with Born charges found by perturbation theory with r²SCAN.", "Across weak bonds the value is the least sure: in three layered crystals, other random supercells moved it by 11 to 24%, and the ratio of the best direction to the worst by up to 37%.", "The strongest bonds set the cubic forces' share, which says little of a loosely held atom.", "The carriers' medians are weighted by the heat that each mode carries, and that of the free path needn't be the product of the other two. These medians follow whichever modes still carry the heat, so more scattering can raise them.", "The carriers' speed along a direction is only its part that way, and the figures that name no direction are of the mean.", "Branches are counted from the lowest at each wavevector.", "The phonons' mesh has 2,057 wavevectors, and a listed mode's share of the heat is that of all its equivalent wavevectors together. The modes nearest Γ also stand for the longer waves that the mesh misses, so their shares, and those of the lowest frequencies, depend on the mesh.", "Tunnelling between branches is in the conductivity, and is left out of the shares of the heat and of the medians.", "Wavevectors q are in the reciprocal axes of the conventional cell.", "The values leave out spin–orbit coupling.", "The remaining notes are on the crystal's structure and ground state.", "With spin–orbit coupling a gap in r²SCAN+rVV10 is usually too narrow, so it needn't be nearer the real one than the gap without."], "caution": "Some of these results are doubtful; see the notes after them.", "values": {"conductivity_W_per_m_K": 4.3, "conductivity_by_axis_W_per_m_K": {"a": 5.8, "b": 6.0, "c": 0.98}, "isotopically_pure_conductivity_W_per_m_K": 4.3, "conductivity_in_100_nm_grains_W_per_m_K": 2.8, "conductivity_by_axis_within_one_100_nm_grain_W_per_m_K": {"a": 3.8, "b": 4.1, "c": 0.61}, "frequency_below_which_heat_is_carried_in_100_nm_grains_cm-1": {"50%": 62, "90%": 116}, "percent_of_heat_by_the_lowest_three_branches_in_100_nm_grains": 53, "lattice_thermal_diffusivity_mm2_per_s": 2.5, "isochoric_heat_capacity_MJ_per_m3_K": 1.7, "heat_carriers": {"median_free_path_nm": 30, "median_speed_km_per_s": 2.7, "median_lifetime_ps": 11, "percent_of_heat_capacity_that_carries_half_the_heat": 1.6}, "heat_carriers_along_the_best_direction": {"median_speed_km_per_s": 2.2, "median_lifetime_ps": 8.3, "percent_of_heat_capacity_that_carries_half_the_heat": 1.0}, "heat_carriers_along_the_worst_direction": {"median_speed_km_per_s": 1.4, "median_lifetime_ps": 36, "percent_of_heat_capacity_that_carries_half_the_heat": 0.15}, "frequency_below_which_heat_is_carried_cm-1": {"50%": 41, "90%": 104}, "percent_of_heat_by_frequency_cm-1": {"0 to 20": 12, "20 to 40": 38, "40 to 60": 12, "60 to 80": 13, "80 to 100": 14, "100 to 120": 6, "120 to 140": 2, "over 140": 4}, "percent_of_heat_by_branch": {"1": 17, "2": 18, "3": 31, "4": 18, "5": 10, "6": 2, "7 to 18": 5}, "modes_that_carry_the_most_heat": [{"branch": 3, "at": "q = (0, 1/17, 1/11)", "equivalent_wavevectors": 4, "frequency_cm-1": 25, "speed_km_per_s": 4.3, "lifetime_ps": 76, "percent_of_heat": 3.2}, {"branch": 3, "at": "q = (0, 1/17, 0)", "equivalent_wavevectors": 2, "frequency_cm-1": 24, "speed_km_per_s": 4.5, "lifetime_ps": 88, "percent_of_heat": 2.5}, {"branch": 3, "at": "q = (1/11, 0, 0)", "equivalent_wavevectors": 2, "frequency_cm-1": 21, "speed_km_per_s": 4.5, "lifetime_ps": 97, "percent_of_heat": 2.3}, {"branch": 3, "at": "q = (1/11, 0, −1/11)", "equivalent_wavevectors": 2, "frequency_cm-1": 22, "speed_km_per_s": 4.2, "lifetime_ps": 110, "percent_of_heat": 2.2}, {"branch": 3, "at": "q = (1/11, 1/17, 0)", "equivalent_wavevectors": 4, "frequency_cm-1": 32, "speed_km_per_s": 4.4, "lifetime_ps": 32, "percent_of_heat": 1.4}, {"branch": 2, "at": "q = (0, 1/17, 0)", "equivalent_wavevectors": 2, "frequency_cm-1": 16, "speed_km_per_s": 2.8, "lifetime_ps": 120, "percent_of_heat": 1.4}, {"branch": 2, "at": "q = (0, 1/17, 1/11)", "equivalent_wavevectors": 4, "frequency_cm-1": 16, "speed_km_per_s": 2.7, "lifetime_ps": 80, "percent_of_heat": 1.4}, {"branch": 3, "at": "q = (1/11, 1/17, 1/11)", "equivalent_wavevectors": 4, "frequency_cm-1": 32, "speed_km_per_s": 4.2, "lifetime_ps": 37, "percent_of_heat": 1.3}], "heat_capacity_weighted_anharmonic_linewidth_percent_of_frequency": 7.3, "cubic_forces_at_classical_thermal_displacements_percent_of_harmonic": 24, "four_phonon_percent_of_heat_carrying_phonons_scattering": 13, "tunnelling_percent_of_conductivity": 3}, "structure": {"cell": {"a": 6.388, "b": 3.691, "c": 6.099, "beta": 90.73}, "sites": [["Hf", "2e", 0.2452, 0.25, 0.0035], ["Se", "2e", 0.5867, 0.25, 0.2583], ["S", "2e", 0.9137, 0.25, 0.7671]], "relaxed_in": "r²SCAN+rVV10", "starting_structure": "a calculated one from the Alexandria database"}, "ground_state": {"method": "r²SCAN+rVV10", "program": "dft", "energy_above_hull_meV_per_atom": 2, "magnetic_order": "none"}, "notes_on_the_results": {"notes": ["The conductivity would be 18% higher without four-phonon scattering, and 5% lower in the relaxation-time approximation.", "Our own correction for the longest sound waves, which phono3py's mesh samples poorly, gives 9% of the conductivity.", "The grains' walls are taken to scatter every phonon. The conductivity in grains includes 0.13 W/(m K) of tunnelling, which was calculated again with the walls' scattering added to the modes' widths. The values by axis within one grain include tunnelling.", "By the fitted force constants, the lowest optical mode at Γ is 59 cm⁻¹, moving the atoms mostly along c, with 86% of its kinetic energy on Hf and 11% on Se; and the lowest mode of the waves that double the cell, at q = (0, 0, 1/2), is 21 cm⁻¹, moving the atoms mostly along b, with 65% of its kinetic energy on Hf, 24% on Se and 11% on S. Under 40 cm⁻¹ the fit can be off by tens of cm⁻¹, and can hide a weak instability. A mode can be low because its atoms are heavy, so these shares needn't show which atom is held most loosely.", "At 600 K its phonons are strongly damped. Heat then also shifts their frequencies, which is left out, and can change the value by a third or more.", "A separate calculation of its harmonic spectrum, by frozen waves, found no imaginary mode at its own wavevectors.", "The remaining notes are on the crystal's structure and ground state.", "At its size, the gap in r²SCAN+rVV10 is typically 20 to 40% too narrow, by our tests, and can be under half the real one."]}, "run_times": {"this_property": ["Drawing of randomly displaced supercells: 2 s on 4 vCPUs (AMD EPYC).", "r²SCAN+rVV10 single point, 150 runs: from 13 s (24 atoms, 2×2×2 k-mesh) to 32 s (30 atoms, 2×2×2 k-mesh) on 4 vCPUs (AMD EPYC), summing to 51 min.", "r²SCAN+rVV10 single point, 98 runs: from 8 s (24 atoms, 15 k-points) to 22 s (30 atoms, 3×3×3 k-mesh) on 16 vCPUs (AMD EPYC), summing to 20 min.", "r²SCAN DFPT permittivity and Born charges with their ground state (6 atoms, 168 k-points, further k-points of its own for the field's response): 29 s on 16 vCPUs (AMD EPYC).", "phono3py and FourPhonon, phonon Boltzmann transport with three-phonon scattering and randomly sampled four-phonon processes, after a fit of force constants to given forces (6 atoms, 2,057 three-phonon q-points): 5.8 min on 16 vCPUs (AMD EPYC).", "Together these used 10 vCPU-hours."]}}